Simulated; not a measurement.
{"material": "amorphous SiO₂/largely crystalline HfO₂ with an oxide layer of 50% Be and 50% V", "family": "dipole layers between amorphous silica and largely crystalline hafnia", "design": {"dopant": "V", "codopant": "Be", "share": 50}, "added_cations_1e14_per_cm2": {"Be": 3.63, "V": 3.63}, "method": "Learned potentials made this structure. NEP89 quenched the two films, and PET-MAD relaxed them, and then, with every mass set to 25 u, melted the middle of the stack at 5000 K, held it at 3200 K for 4.5 ps, cooled it to 1400 K in 9 ps and then to 100 K, and relaxed it. r²SCAN at 500 eV (PAW, Γ point, dipole correction) then relaxed it for up to 12 steps, towards 0.12 eV/Å. Atoms tagged 0 stayed where the potentials put them, and those tagged 2 moved as one body. The undoped stacks' and crystalline oxides' values were calculated beforehand in the DFT code, with the same PAW files. A threshold shift is the vacuum step of a blank, which is the same stack with a layer of HfO₂, less this stack's.", "check_against_measurements": "This method missed its check: for six elements, differences between mean shifts were 0.32 V off, where 0.25 was allowed and predicting no change gives 0.44. That supports a large change's direction, and not its size. The other quantities are unchecked. No measured shift was compared for Be. No measured shift was compared for V.", "limits": "There is no silicon channel, gate metal or fixed charge, and the layer was put at the interface by hand. The potentials have no explicit long-range electrostatics. PET-MAD's energies favour large dipoles more than r²SCAN's do, so it probably exaggerates differences between layers. The slab's free faces can set its gap. The melt's height is fixed by an assumed volume for each oxide, which the added thickness mostly repeats.", "note": "This is one small glass. Its step scatters from glass to glass by 0.6 to 1.2 V, depending on the layer, so only the mean of many is a prediction. A state's shares are as the DFT code divides it among the atoms, and another division would give other shares.", "zero_of_the_shifts": "The blank only adds HfO₂ to HfO₂, which should shift nothing, yet its vacuum step lies 0.26 ± 0.05 V from that of the stack with no layer, for an unknown cause. So the zero of these shifts is unsure by about that much, and those from the blank were mostly more negative than the measured ones.", "threshold_shift_of_all_cells_V": {"mean": 0.004, "standard_error": 0.084, "cells": 123, "mean_from_the_stack_with_no_layer": 0.261}, "r2SCAN": {"vacuum_step_hafnia_less_silica_eV": -1.145, "slab_gap_eV": 2.108, "highest_filled_state_shares": {"O": 0.95, "Si": 0.0, "Hf": 0.04, "Be": 0.0, "V": 0.0}, "lowest_empty_state_shares": {"O": 0.29, "Si": 0.0, "Hf": 0.01, "Be": 0.01, "V": 0.69}, "threshold_shift_V": -0.709, "largest_force_left_eV_per_angstrom": 0.036, "dopants": {"Be": {"effective_coordination_number": 3.34, "oxygen_bond_angstrom": 1.592, "share_of_its_oxygens_on_Si": 0.25, "share_of_its_oxygens_on_Hf": 0.75}, "V": {"effective_coordination_number": 3.72, "oxygen_bond_angstrom": 1.698, "share_of_its_oxygens_on_Si": 0.2, "share_of_its_oxygens_on_Hf": 0.6}}, "Si_O_Si_bridges": 40, "oxygens_on_one_Si": 16, "O_O_bonds": 0}, "structure_from_the_learned_potentials": {"cell_angstrom": [10.5, 10.5, 29.0], "elements": "O O O O O O O O O O Si O O Si O Si O Si Si Si O O Si O Si Si O O O O O O O O O Si Si Si Si O O O O Si Si Si Si O O O O O O Si O Si Si Si O Si Si O O O Si O O O O O O O Hf O O Hf O O O Hf Hf O Hf O Hf Hf Hf Hf O Hf O O Hf O O O Hf Hf Hf O O O O O O O O O O O O Hf Hf O Hf Hf O O O Hf O O Hf O O O O O Hf O O O O O O Hf O O Hf O O O O Hf O O Be O O V O O V V Be O Be O O O Be O V O O O", "tags": "0000001010011001100101110011100000010111111100110101001010111010101111111112112222111122112121221122222111122212112212111111212121221221221122221111111111111111111111", "positions_angstrom": [[5.554, 1.892, 6.314], [6.562, 4.452, 5.805], [10.26, 9.547, 7.751], [0.335, 1.472, 8.87], [4.855, 10.169, 7.678], [3.696, 0.195, 5.337], [10.247, 3.83, 10.011], [0.95, 10.071, 5.424], [0.165, 8.072, 11.661], [6.982, 8.707, 7.779], [5.445, 3.518, 6.608], [3.354, 6.536, 17.294], [4.342, 1.198, 11.65], [2.313, 3.588, 6.241], [0.058, 5.784, 8.017], [4.959, 6.65, 9.903], [2.95, 5.998, 12.48], [0.138, 5.9, 6.402], [1.889, 1.726, 8.473], [3.408, 8.217, 17.307], [4.656, 7.613, 8.583], [2.719, 9.116, 11.391], [8.502, 10.019, 14.184], [7.721, 3.644, 9.879], [2.177, 0.62, 5.798], [10.296, 10.442, 9.08], [6.689, 6.383, 15.751], [1.92, 1.925, 12.596], [9.204, 1.928, 11.42], [8.821, 9.131, 5.72], [3.919, 3.954, 6.15], [5.776, 3.847, 8.198], [0.394, 7.495, 6.052], [2.238, 0.575, 7.406], [6.264, 9.827, 5.538], [5.471, 0.054, 11.391], [7.304, 8.705, 6.166], [3.036, 2.076, 11.364], [0.107, 5.35, 9.568], [0.288, 5.743, 12.886], [8.841, 10.402, 9.857], [6.371, 5.872, 9.966], [4.922, 7.394, 11.296], [2.855, 5.184, 11.063], [7.601, 5.665, 6.248], [6.919, 4.729, 9.002], [8.381, 0.553, 11.276], [5.366, 9.615, 12.721], [7.612, 5.646, 7.87], [3.857, 5.502, 9.852], [9.173, 5.46, 5.801], [8.595, 10.098, 12.585], [2.057, 3.175, 7.789], [10.387, 9.056, 6.208], [0.858, 9.91, 10.112], [5.102, 0.3, 6.194], [8.124, 5.39, 13.268], [5.566, 8.991, 8.544], [1.49, 5.609, 10.322], [1.143, 9.343, 11.571], [8.955, 3.431, 10.904], [7.103, 7.134, 5.711], [6.514, 5.171, 13.376], [1.957, 2.213, 5.375], [9.9, 6.73, 11.884], [1.336, 4.87, 5.891], [5.589, 9.663, 10.029], [8.438, 6.863, 12.622], [3.193, 3.662, 11.43], [9.51, 6.214, 10.391], [2.68, 1.657, 9.858], [6.826, 0.935, 11.336], [1.346, 9.377, 14.69], [5.392, 1.184, 15.361], [8.405, 7.295, 20.009], [1.375, 7.214, 22.13], [5.979, 9.333, 19.283], [4.484, 2.934, 17.264], [8.375, 5.848, 23.606], [10.125, 4.549, 23.235], [4.877, 1.965, 22.133], [4.877, 5.846, 23.602], [9.711, 8.206, 18.797], [7.817, 7.976, 17.588], [3.307, 2.528, 18.939], [5.165, 9.646, 14.856], [6.623, 9.798, 23.232], [6.628, 4.552, 23.233], [10.094, 7.51, 16.842], [6.732, 0.585, 19.481], [6.624, 8.325, 21.84], [1.516, 1.777, 19.976], [1.374, 1.963, 22.134], [0.794, 6.949, 19.014], [1.374, 8.654, 23.655], [8.373, 0.596, 23.61], [3.7, 8.052, 12.655], [10.015, 1.007, 19.466], [10.123, 9.8, 23.233], [3.126, 3.075, 21.849], [10.125, 3.075, 21.847], [8.372, 8.655, 23.652], [4.878, 3.405, 23.66], [4.889, 7.515, 14.288], [8.32, 1.881, 20.054], [3.7, 4.553, 19.218], [7.112, 3.314, 15.888], [4.872, 0.596, 23.605], [10.125, 8.325, 21.843], [3.125, 8.326, 21.843], [1.253, 5.778, 15.142], [8.374, 7.213, 22.128], [1.203, 6.363, 17.116], [3.154, 2.622, 14.91], [4.874, 7.214, 22.128], [3.126, 4.549, 23.235], [0.667, 9.727, 19.326], [1.376, 5.844, 23.603], [4.775, 6.866, 20.101], [4.687, 4.972, 17.464], [1.98, 8.421, 16.53], [1.892, 3.515, 17.447], [6.56, 7.424, 19.231], [3.039, 0.725, 18.147], [8.376, 3.406, 23.66], [7.261, 9.091, 14.802], [10.122, 5.796, 21.648], [4.502, 4.932, 15.371], [8.375, 1.963, 22.135], [4.911, 1.745, 19.938], [1.374, 3.403, 23.663], [3.118, 0.547, 21.648], [6.246, 5.731, 18.196], [3.125, 5.798, 21.649], [10.121, 0.547, 21.65], [2.562, 10.175, 19.68], [4.875, 8.654, 23.656], [6.622, 0.548, 21.649], [8.405, 7.537, 15.781], [3.27, 8.594, 18.852], [1.372, 0.595, 23.607], [6.627, 5.798, 21.645], [6.628, 3.076, 21.846], [3.124, 9.801, 23.233], [0.392, 3.395, 14.914], [8.668, 4.222, 12.304], [1.68, 6.262, 13.594], [0.82, 10.155, 12.913], [7.031, 1.2, 17.544], [5.573, 5.969, 14.616], [4.711, 8.843, 16.623], [1.908, 7.778, 13.72], [0.347, 3.334, 16.831], [1.664, 2.211, 14.306], [0.009, 5.134, 14.431], [8.686, 10.053, 19.098], [4.305, 2.241, 15.893], [1.216, 0.922, 15.253], [8.288, 0.995, 14.849], [3.315, 9.789, 14.317], [3.79, 5.71, 20.206], [9.678, 9.11, 14.87], [7.055, 1.726, 15.945], [10.114, 2.04, 17.67], [8.938, 5.544, 14.707], [10.188, 4.798, 17.236]]}, "structure_after_r2SCAN": {"cell_angstrom": [10.5, 10.5, 29.0], "elements": "O O O O O O O O O O Si O O Si O Si O Si Si Si O O Si O Si Si O O O O O O O O O Si Si Si Si O O O O Si Si Si Si O O O O O O Si O Si Si Si O Si Si O O O Si O O O O O O O Hf O O Hf O O O Hf Hf O Hf O Hf Hf Hf Hf O Hf O O Hf O O O Hf Hf Hf O O O O O O O O O O O O Hf Hf O Hf Hf O O O Hf O O Hf O O O O O Hf O O O O O O Hf O O Hf O O O O Hf O O Be O O V O O V V Be O Be O O O Be O V O O O", "tags": "0000001010011001100101110011100000010111111100110101001010111010101111111112112222111122112121221122222111122212112212111111212121221221221122221111111111111111111111", "positions_angstrom": [[5.554, 1.892, 6.314], [6.562, 4.452, 5.805], [10.26, 9.547, 7.751], [0.335, 1.472, 8.87], [4.855, 10.169, 7.678], [3.696, 0.195, 5.337], [10.256, 3.784, 9.917], [0.95, 10.071, 5.424], [0.35, 7.984, 11.65], [6.982, 8.707, 7.779], [5.445, 3.518, 6.608], [3.628, 6.379, 17.248], [4.419, 1.165, 11.617], [2.313, 3.588, 6.241], [0.058, 5.784, 8.017], [4.99, 6.638, 9.877], [3.054, 5.959, 12.425], [0.138, 5.9, 6.402], [1.889, 1.726, 8.473], [3.676, 8.054, 17.275], [4.656, 7.613, 8.583], [2.799, 9.139, 11.383], [8.668, 9.898, 14.123], [7.726, 3.64, 9.883], [2.177, 0.62, 5.798], [10.296, 10.442, 9.08], [6.869, 6.332, 15.643], [2.006, 1.832, 12.561], [9.261, 1.879, 11.364], [8.821, 9.131, 5.72], [3.919, 3.954, 6.15], [5.776, 3.847, 8.198], [0.394, 7.495, 6.052], [2.238, 0.575, 7.406], [6.264, 9.827, 5.538], [5.544, 0.022, 11.388], [7.304, 8.705, 6.166], [3.113, 2.031, 11.334], [0.148, 5.306, 9.546], [0.446, 5.648, 12.864], [8.824, 10.381, 9.805], [6.404, 5.876, 9.972], [4.969, 7.398, 11.254], [2.928, 5.123, 11.026], [7.601, 5.665, 6.248], [6.919, 4.729, 9.002], [8.441, 0.502, 11.256], [5.456, 9.564, 12.699], [7.612, 5.646, 7.87], [3.913, 5.468, 9.813], [9.173, 5.46, 5.801], [8.732, 10.006, 12.521], [2.057, 3.175, 7.789], [10.387, 9.056, 6.208], [0.824, 9.94, 10.174], [5.102, 0.3, 6.194], [8.302, 5.294, 13.268], [5.566, 8.991, 8.544], [1.548, 5.497, 10.291], [1.22, 9.332, 11.59], [8.998, 3.378, 10.848], [7.103, 7.134, 5.711], [6.688, 5.102, 13.306], [1.957, 2.213, 5.375], [10.058, 6.663, 11.897], [1.336, 4.87, 5.891], [5.643, 9.662, 10.018], [8.629, 6.804, 12.703], [3.287, 3.614, 11.425], [9.595, 6.173, 10.419], [2.709, 1.635, 9.838], [6.898, 0.9, 11.392], [1.516, 9.273, 14.739], [5.627, 1.071, 15.319], [8.75, 7.176, 19.952], [1.737, 7.057, 22.08], [6.315, 9.194, 19.242], [4.758, 2.811, 17.186], [8.737, 5.691, 23.556], [10.487, 4.392, 23.184], [5.239, 1.808, 22.083], [5.239, 5.688, 23.552], [10.023, 8.076, 18.702], [8.105, 7.85, 17.528], [3.657, 2.386, 18.889], [5.347, 9.548, 14.826], [6.985, 9.641, 23.182], [6.99, 4.395, 23.183], [10.374, 7.366, 16.739], [7.078, 0.443, 19.432], [6.986, 8.168, 21.79], [1.874, 1.621, 19.923], [1.736, 1.806, 22.084], [1.074, 6.799, 18.935], [1.736, 8.497, 23.605], [8.735, 0.439, 23.559], [3.776, 8.032, 12.633], [10.362, 0.857, 19.422], [10.485, 9.642, 23.183], [3.488, 2.918, 21.798], [10.487, 2.918, 21.796], [8.734, 8.498, 23.602], [5.24, 3.248, 23.609], [5.011, 7.426, 14.213], [8.677, 1.728, 20.011], [4.064, 4.408, 19.175], [7.339, 3.212, 15.833], [5.234, 0.439, 23.555], [10.487, 8.168, 21.793], [3.487, 8.169, 21.793], [1.474, 5.635, 15.079], [8.736, 7.056, 22.077], [1.473, 6.196, 17.059], [3.383, 2.488, 14.84], [5.236, 7.057, 22.078], [3.488, 4.392, 23.185], [1.005, 9.587, 19.227], [1.738, 5.687, 23.553], [5.12, 6.718, 20.051], [5.003, 4.848, 17.403], [2.244, 8.272, 16.514], [2.178, 3.448, 17.427], [6.898, 7.28, 19.186], [3.403, 0.573, 18.097], [8.738, 3.249, 23.609], [7.428, 8.966, 14.716], [10.484, 5.639, 21.597], [4.734, 4.813, 15.316], [8.737, 1.806, 22.084], [5.264, 1.611, 19.884], [1.736, 3.246, 23.612], [3.48, 0.39, 21.598], [6.566, 5.609, 18.119], [3.487, 5.641, 21.598], [10.483, 0.39, 21.599], [2.899, 10.029, 19.627], [5.237, 8.496, 23.606], [6.984, 0.39, 21.598], [8.639, 7.415, 15.718], [3.575, 8.426, 18.822], [1.734, 0.438, 23.557], [6.989, 5.64, 21.595], [6.99, 2.919, 21.795], [3.486, 9.644, 23.183], [0.632, 3.272, 14.885], [8.828, 4.158, 12.27], [1.837, 6.175, 13.558], [0.928, 10.068, 12.983], [7.314, 1.094, 17.492], [5.733, 5.897, 14.532], [4.965, 8.688, 16.573], [2.019, 7.697, 13.72], [0.636, 3.207, 16.808], [1.866, 2.077, 14.29], [0.202, 5.004, 14.398], [9.019, 9.928, 19.023], [4.549, 2.142, 15.812], [1.43, 0.817, 15.29], [8.495, 0.879, 14.792], [3.475, 9.686, 14.317], [4.146, 5.56, 20.16], [9.841, 9.002, 14.838], [7.287, 1.622, 15.895], [10.428, 1.9, 17.634], [9.131, 5.387, 14.703], [10.428, 4.653, 17.192]]}, "run_times": ["melt and quench of 2 cells with the learned potential PET-MAD, 64 runs (166 atoms): 1,975 to 5,824 s each on 4 vCPUs (AMD EPYC, Intel Xeon).", "r²SCAN relaxation, 127 runs (166 atoms): 112 to 1,187 s each on 16 vCPUs (AMD EPYC, Intel Xeon).", "HSE06 single point, 4 runs (166 atoms): 580 to 856 s each on 16 vCPUs (AMD EPYC, Intel Xeon)."]}